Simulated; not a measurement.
{"formula": "CaY2Mg6", "space_group": "P6/mmm", "property": "electric field gradients and quadrupole couplings", "method": {"name": "r²SCAN", "program": "dft", "known_error": "In our tests on 74 crystals, none a known magnet or with a U, 83 quadrupole couplings lay typically 10% from the measured ones, but small ones can be far off, and in four salts with nearly degenerate d orbitals Fe's Mössbauer splittings were mostly 1.6 to 3 times too large."}, "notes": ["The gradients are for atoms at rest. Vzz is the tensor's principal value of largest size. A coupling is the size of eQVzz/h, for the isotope's tabulated quadrupole moment Q (Stone, IAEA, INDC(NDS)-0833, 2021).", "The gradients are those of the magnetic state, whose order, uneven filling of the orbitals or slight distortion can give a site a gradient or an asymmetry that the structure's symmetry forbids. Where it makes a site's atoms differ, the largest is given. An NQR line leaves out the hyperfine field of that order, which would split it."], "caution": "Some of these results are doubtful; see the notes after them.", "structure": {"cell": {"a": 9.075, "c": 3.431}, "sites": [["Ca", "1a", 0, 0, 0], ["Y", "2c", "1/3", "2/3", 0], ["Mg", "6k", 0.337, 0, 0.5]], "relaxed_in": "r²SCAN", "starting_structure": "a calculated one from the Alexandria database"}, "values": {"sites": {"Ca": {"Vzz_1e21_V_per_m2": -0.35, "asymmetry": 0.0, "isotope": "43Ca", "quadrupole_coupling_size_MHz": 0.346, "highest_NQR_line_MHz": 0.074}, "Y": {"Vzz_1e21_V_per_m2": -1.59, "asymmetry": 0.0}, "Mg": {"Vzz_1e21_V_per_m2": 1.34, "asymmetry": 0.63, "Vzz_axis": "along c", "isotope": "25Mg", "quadrupole_coupling_size_MHz": 6.46, "highest_NQR_line_MHz": 1.81}}}, "ground_state": {"method": "r²SCAN", "program": "dft", "energy_above_hull_meV_per_atom": 58, "magnetic_order": "ferromagnetic", "kind_of_order_is_decided_in_this_method": false}, "notes_on_the_results": {"notes": ["At Ca and Y, a coarser mesh of k-points may change the gradient by up to a quarter, or by 0.04 × 10²¹ V/m² where it is small.", "The remaining notes are on the crystal's structure and ground state.", "The magnetic order is undecided, since the lowest states are too close to rank with confidence. DFT often gives a metal weak moments that the real one lacks, so this one's may not be real."]}, "run_times": {"this_property": ["r²SCAN single point with electric field gradients, 2 runs (9 atoms, spin-polarised): 26 s (931 k-points) and 44 s (1,944 k-points) on 16 vCPUs (AMD EPYC)."]}}